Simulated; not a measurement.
{"material": "amorphous SiO₂/largely crystalline HfO₂ with an oxide layer of 50% Be and 50% V, at 10.9×10¹⁴ cations/cm²", "family": "thinner and thicker dipole layers between amorphous silica and largely crystalline hafnia", "design": {"dopant": "V", "codopant": "Be", "share": 50, "cations": 12}, "added_cations_1e14_per_cm2": {"Be": 5.44, "V": 5.44}, "method": "Learned potentials made this structure. NEP89 quenched the two films, and PET-MAD relaxed them, and then, with every mass set to 25 u, melted the middle of the stack at 5000 K, held it at 3200 K for 4.5 ps, cooled it to 1400 K in 9 ps and then to 100 K, and relaxed it. r²SCAN at 500 eV (PAW, Γ point, dipole correction) then relaxed it for up to 12 steps, towards 0.12 eV/Å. Atoms tagged 0 stayed where the potentials put them, and those tagged 2 moved as one body. The undoped stacks' and crystalline oxides' values were calculated beforehand in the DFT code, with the same PAW files. A threshold shift is the vacuum step of a blank, which is the same stack with a layer of HfO₂, less this stack's. The blank's layer has as many cations as this one. What HSE06 adds to the blank is taken from a blank with eight. No cell was tested for whether bonds still join the silica to the hafnia.", "check_against_measurements": "At this dose the method failed its check. With La, Al and Y, mean shifts from the blank were 0.37 V off, where predicting no shift gives 0.29, though the three came out in the measured order. From the stack with no layer, which wasn't the check's zero, they were 0.20 V off. The measured values were interpolated or scaled from other doses, and the other elements and quantities are unchecked at this one. No measured shift was compared for Be. No measured shift was compared for V.", "limits": "There is no silicon channel, gate metal or fixed charge, and the layer was put at the interface by hand. The potentials have no explicit long-range electrostatics. PET-MAD's energies favour large dipoles more than r²SCAN's do, so it probably exaggerates differences between layers. The slab's free faces can set its gap. The melt's height is fixed by an assumed volume for each oxide, which the added thickness mostly repeats.", "note": "This is one small glass. Its step scatters from glass to glass by 0.6 to 1.2 V, depending on the layer, so only the mean of many is a prediction. A state's shares are as the DFT code divides it among the atoms, and another division would give other shares.", "zero_of_the_shifts": "The blank only adds HfO₂ to HfO₂, which should shift nothing, yet its vacuum step lies 0.41 ± 0.05 V from that of the stack with no layer, for an unknown cause. So the zero of these shifts is unsure by about that much, and those from the blank were mostly more negative than the measured ones. This layer's mean shift is negative from the blank and positive from the stack with no layer, so the calculation doesn't show which way it moves a threshold.", "threshold_shift_of_all_cells_V": {"mean": -0.042, "standard_error": 0.078, "cells": 124, "mean_from_the_stack_with_no_layer": 0.357}, "left_out_of_the_mean_because": "the gap was under 0.2 eV", "r2SCAN": {"vacuum_step_hafnia_less_silica_eV": -2.167, "slab_gap_eV": 0.008, "highest_filled_state_shares": {"O": 0.98, "Si": 0.02, "Hf": 0.0, "Be": 0.0, "V": 0.0}, "lowest_empty_state_shares": {"O": 0.24, "Si": 0.0, "Hf": 0.04, "Be": 0.01, "V": 0.71}, "threshold_shift_V": 0.559, "largest_force_left_eV_per_angstrom": 0.115, "dopants": {"Be": {"effective_coordination_number": 3.06, "oxygen_bond_angstrom": 1.568, "share_of_its_oxygens_on_Si": 0.62, "share_of_its_oxygens_on_Hf": 0.08}, "V": {"effective_coordination_number": 3.92, "oxygen_bond_angstrom": 1.766, "share_of_its_oxygens_on_Si": 0.09, "share_of_its_oxygens_on_Hf": 0.59}}, "Si_O_Si_bridges": 41, "oxygens_on_one_Si": 14, "O_O_bonds": 1}, "structure_from_the_learned_potentials": {"cell_angstrom": [10.5, 10.5, 30.0], "elements": "O Si O O O O Si O O O Si O O O Si O O Si O Si O Si O O O Si O Si Si O Si Si O O O O Si O O O O O Si O O O O O Si Si Si Si O O O O O O O O Si O O Si Si Si O O Si O Si O Hf O O O Hf Hf Hf O O O Hf Hf O O O Hf Hf O O Hf O O O O Hf O O Hf Hf Hf O O O O O O Hf O Hf O O O O O Hf O Hf Hf O Hf O Hf O O O O O O Hf O Hf O O O O O Hf Hf O O O O O Be O Be Be O O O V Be V V O O Be O O O O V O V O O O O O O O O Be V O", "tags": "101011110110010110111010100010111101110000100001001010100100000101101100222222211122122112121111122112221122211121212121212121212211221212111211111111111111111111111111111111111", "positions_angstrom": [[0.401, 5.843, 15.129], [9.276, 6.598, 8.774], [1.533, 10.293, 10.484], [2.996, 5.014, 5.057], [7.876, 1.544, 11.345], [9.594, 5.594, 12.834], [0.482, 6.109, 13.511], [9.758, 9.396, 11.633], [1.563, 6.036, 6.788], [8.835, 6.251, 10.307], [0.026, 0.14, 10.886], [9.256, 2.443, 7.342], [2.486, 1.594, 8.782], [7.316, 9.7, 10.473], [8.118, 1.306, 7.231], [6.282, 9.384, 13.956], [5.435, 3.103, 11.355], [5.619, 5.34, 8.328], [3.803, 1.005, 10.985], [2.877, 0.404, 9.806], [7.71, 5.754, 17.122], [3.418, 9.474, 7.311], [4.454, 9.037, 17.115], [8.483, 7.932, 8.256], [5.16, 1.205, 13.174], [4.455, 5.193, 5.76], [5.246, 6.572, 5.398], [1.819, 4.564, 6.125], [4.396, 2.058, 12.04], [4.248, 5.209, 7.418], [5.265, 0.086, 14.32], [9.113, 2.335, 12.033], [1.79, 5.274, 12.982], [10.466, 1.438, 11.879], [0.328, 7.123, 8.721], [4.376, 5.362, 12.163], [7.117, 7.972, 14.042], [0.902, 4.521, 9.551], [0.644, 3.569, 8.629], [4.739, 2.2, 7.474], [10.146, 8.079, 6.347], [4.772, 8.794, 6.736], [8.692, 5.199, 11.543], [6.522, 4.073, 7.809], [7.016, 1.912, 6.197], [3.622, 9.763, 8.914], [6.17, 6.789, 7.856], [9.318, 3.794, 16.045], [5.922, 2.996, 6.718], [5.887, 7.631, 6.483], [7.922, 0.603, 9.996], [8.675, 8.676, 6.83], [3.909, 4.872, 14.567], [8.685, 10.321, 6.879], [9.541, 0.454, 9.64], [0.257, 4.085, 6.022], [2.465, 3.141, 6.646], [9.218, 3.713, 11.19], [2.119, 8.528, 7.164], [7.323, 1.287, 8.645], [10.026, 3.853, 7.475], [3.101, 0.407, 6.578], [5.366, 3.873, 5.458], [5.64, 4.712, 11.355], [0.922, 7.451, 7.227], [9.458, 2.443, 15.131], [7.105, 5.104, 11.912], [9.201, 5.213, 7.875], [3.256, 4.605, 13.055], [5.453, 5.332, 9.893], [3.167, 1.871, 7.326], [7.318, 8.254, 5.993], [9.682, 2.404, 23.413], [8.327, 9.408, 24.874], [3.076, 5.904, 24.883], [8.326, 5.904, 24.875], [9.694, 5.903, 23.406], [7.025, 4.151, 24.512], [9.694, 9.405, 23.405], [8.955, 7.388, 19.21], [1.608, 9.584, 21.242], [9.417, 9.209, 21.272], [1.78, 7.654, 24.513], [7.031, 7.654, 24.505], [9.386, 5.794, 21.184], [8.268, 0.668, 22.923], [5.877, 2.406, 24.941], [2.624, 4.097, 20.825], [7.85, 7.666, 20.855], [3.018, 4.146, 22.932], [9.471, 0.535, 19.546], [1.772, 0.656, 24.52], [3.674, 7.34, 19.139], [4.184, 9.309, 21.179], [6.331, 7.586, 19.307], [6.119, 6.729, 14.102], [8.264, 7.791, 17.268], [0.624, 2.404, 24.943], [5.547, 4.152, 23.128], [5.591, 9.602, 19.163], [7.169, 0.866, 16.981], [4.442, 5.904, 23.411], [0.298, 4.152, 23.13], [5.886, 5.909, 24.933], [0.554, 2.017, 14.921], [9.432, 2.522, 21.204], [3.031, 7.656, 22.929], [5.546, 0.658, 23.129], [4.43, 2.406, 23.42], [1.63, 2.192, 20.745], [3.093, 0.723, 20.753], [4.118, 5.933, 21.316], [5.888, 9.403, 24.935], [7.074, 9.346, 17.516], [5.557, 7.656, 23.117], [8.808, 1.222, 15.968], [7.025, 0.657, 24.512], [4.087, 0.37, 19.124], [4.442, 9.406, 23.413], [2.716, 7.775, 20.898], [3.068, 2.407, 24.901], [5.385, 5.913, 19.768], [8.269, 4.145, 22.924], [7.915, 4.049, 20.881], [0.635, 5.908, 24.937], [1.019, 8.026, 19.37], [3.076, 9.407, 24.885], [4.009, 2.508, 21.249], [0.298, 0.658, 23.13], [3.017, 0.668, 22.934], [0.082, 6.03, 19.574], [1.992, 7.778, 16.894], [1.773, 4.151, 24.519], [8.318, 2.406, 24.892], [1.946, 10.354, 16.455], [0.309, 7.655, 23.12], [8.966, 3.739, 18.942], [8.282, 7.656, 22.919], [7.868, 0.81, 20.809], [0.133, 2.285, 19.461], [6.838, 5.873, 21.18], [0.634, 9.402, 24.936], [6.749, 0.826, 18.991], [0.947, 4.198, 19.512], [6.896, 2.968, 16.945], [9.793, 8.333, 12.75], [8.868, 2.605, 13.629], [4.763, 6.316, 14.562], [10.009, 5.134, 16.196], [0.879, 2.235, 17.501], [6.875, 9.513, 20.827], [0.521, 7.683, 13.278], [1.691, 1.639, 16.187], [1.188, 6.388, 16.453], [3.429, 6.069, 17.844], [1.041, 9.24, 17.794], [3.234, 3.018, 12.714], [3.761, 10.006, 14.616], [8.173, 9.034, 11.482], [3.803, 7.428, 15.114], [9.988, 9.037, 17.249], [8.158, 8.082, 12.748], [5.77, 0.779, 15.686], [7.678, 4.182, 17.762], [8.126, 7.922, 15.317], [3.373, 8.84, 15.911], [6.576, 4.38, 19.145], [2.394, 5.248, 16.671], [1.312, 0.204, 19.026], [10.442, 6.017, 17.448], [3.003, 2.68, 15.916], [3.603, 4.767, 19.082], [1.63, 6.059, 20.943], [6.858, 2.455, 21.143], [3.152, 4.212, 15.755], [0.253, 9.602, 20.099], [4.952, 5.982, 17.334]]}, "structure_after_r2SCAN": {"cell_angstrom": [10.5, 10.5, 30.0], "elements": "O Si O O O O Si O O O Si O O O Si O O Si O Si O Si O O O Si O Si Si O Si Si O O O O Si O O O O O Si O O O O O Si Si Si Si O O O O O O O O Si O O Si Si Si O O Si O Si O Hf O O O Hf Hf Hf O O O Hf Hf O O O Hf Hf O O Hf O O O O Hf O O Hf Hf Hf O O O O O O Hf O Hf O O O O O Hf O Hf Hf O Hf O Hf O O O O O O Hf O Hf O O O O O Hf Hf O O O O O Be O Be Be O O O V Be V V O O Be O O O O V O V O O O O O O O O Be V O", "tags": "101011110110010110111010100010111101110000100001001010100100000101101100222222211122122112121111122112221122211121212121212121212211221212111211111111111111111111111111111111111", "positions_angstrom": [[0.343, 5.86, 15.102], [9.276, 6.598, 8.774], [1.515, 10.29, 10.47], [2.996, 5.014, 5.057], [7.852, 1.519, 11.343], [9.588, 5.576, 12.8], [0.458, 6.115, 13.487], [9.737, 9.368, 11.602], [1.563, 6.036, 6.788], [8.815, 6.253, 10.3], [0.007, 0.125, 10.878], [9.256, 2.443, 7.342], [2.486, 1.594, 8.782], [7.293, 9.681, 10.44], [8.118, 1.306, 7.231], [6.229, 9.389, 13.878], [5.411, 3.108, 11.341], [5.619, 5.34, 8.328], [3.773, 1.011, 10.984], [2.864, 0.401, 9.799], [7.679, 5.829, 17.052], [3.418, 9.474, 7.311], [4.37, 9.092, 17.105], [8.483, 7.932, 8.256], [5.13, 1.218, 13.154], [4.455, 5.193, 5.76], [5.246, 6.572, 5.398], [1.819, 4.564, 6.125], [4.367, 2.071, 12.026], [4.248, 5.209, 7.418], [5.221, 0.082, 14.28], [9.084, 2.323, 12.019], [1.781, 5.289, 12.981], [10.432, 1.415, 11.882], [0.328, 7.123, 8.721], [4.377, 5.361, 12.171], [7.073, 7.988, 14.0], [0.84, 4.529, 9.576], [0.644, 3.569, 8.629], [4.739, 2.2, 7.474], [10.146, 8.079, 6.347], [4.772, 8.794, 6.736], [8.68, 5.18, 11.517], [6.522, 4.073, 7.809], [7.016, 1.912, 6.197], [3.622, 9.763, 8.914], [6.17, 6.789, 7.856], [9.245, 3.831, 16.024], [5.922, 2.996, 6.718], [5.887, 7.631, 6.483], [7.905, 0.586, 9.989], [8.675, 8.676, 6.83], [3.877, 4.883, 14.569], [8.685, 10.321, 6.879], [9.523, 0.442, 9.634], [0.257, 4.085, 6.022], [2.465, 3.141, 6.646], [9.192, 3.691, 11.162], [2.119, 8.528, 7.164], [7.323, 1.287, 8.645], [10.026, 3.853, 7.475], [3.101, 0.407, 6.578], [5.366, 3.873, 5.458], [5.629, 4.713, 11.35], [0.922, 7.451, 7.227], [9.4, 2.479, 15.113], [7.098, 5.087, 11.904], [9.201, 5.213, 7.875], [3.244, 4.616, 13.053], [5.445, 5.336, 9.891], [3.167, 1.871, 7.326], [7.318, 8.254, 5.993], [9.54, 2.459, 23.378], [8.185, 9.463, 24.839], [2.934, 5.959, 24.849], [8.185, 5.958, 24.84], [9.553, 5.958, 23.372], [6.884, 4.206, 24.478], [9.553, 9.46, 23.37], [8.885, 7.482, 19.175], [1.496, 9.63, 21.188], [9.313, 9.249, 21.232], [1.638, 7.708, 24.479], [6.89, 7.709, 24.47], [9.27, 5.868, 21.146], [8.126, 0.723, 22.888], [5.735, 2.461, 24.907], [2.543, 4.172, 20.762], [7.747, 7.716, 20.812], [2.877, 4.201, 22.898], [9.395, 0.599, 19.509], [1.63, 0.711, 24.486], [3.631, 7.413, 19.136], [4.069, 9.366, 21.177], [6.242, 7.639, 19.306], [6.082, 6.741, 14.1], [8.207, 7.847, 17.219], [0.483, 2.459, 24.908], [5.406, 4.206, 23.094], [5.517, 9.645, 19.133], [7.104, 0.919, 16.949], [4.301, 5.959, 23.376], [0.157, 4.206, 23.096], [5.745, 5.964, 24.898], [0.502, 2.07, 14.917], [9.318, 2.569, 21.183], [2.889, 7.711, 22.894], [5.404, 0.713, 23.094], [4.288, 2.46, 23.385], [1.527, 2.241, 20.687], [2.98, 0.771, 20.71], [4.002, 5.964, 21.297], [5.746, 9.457, 24.9], [7.011, 9.388, 17.5], [5.416, 7.71, 23.082], [8.746, 1.254, 15.94], [6.883, 0.712, 24.477], [4.006, 0.403, 19.105], [4.3, 9.461, 23.378], [2.617, 7.828, 20.853], [2.926, 2.462, 24.867], [5.28, 5.96, 19.739], [8.127, 4.2, 22.89], [7.803, 4.119, 20.827], [0.493, 5.962, 24.903], [0.957, 8.056, 19.324], [2.934, 9.462, 24.85], [3.891, 2.552, 21.222], [0.157, 0.713, 23.095], [2.876, 0.723, 22.899], [-0.002, 6.099, 19.549], [1.933, 7.808, 16.881], [1.632, 4.206, 24.485], [8.177, 2.461, 24.858], [1.875, 10.386, 16.432], [0.167, 7.71, 23.085], [8.89, 3.791, 18.92], [8.14, 7.711, 22.885], [7.768, 0.877, 20.762], [0.024, 2.379, 19.435], [6.719, 5.924, 21.173], [0.493, 9.456, 24.901], [6.672, 0.872, 18.958], [0.861, 4.265, 19.492], [6.82, 2.995, 16.923], [9.751, 8.312, 12.719], [8.823, 2.628, 13.605], [4.728, 6.324, 14.572], [9.936, 5.18, 16.174], [0.806, 2.268, 17.491], [6.779, 9.578, 20.809], [0.485, 7.689, 13.264], [1.63, 1.674, 16.182], [1.132, 6.404, 16.429], [3.377, 6.176, 17.773], [0.96, 9.284, 17.762], [3.214, 3.032, 12.707], [3.716, 10.011, 14.589], [8.15, 8.999, 11.435], [3.771, 7.434, 15.127], [9.92, 9.099, 17.179], [8.119, 8.065, 12.709], [5.728, 0.763, 15.648], [7.623, 4.24, 17.691], [8.083, 8.002, 15.272], [3.317, 8.863, 15.888], [6.524, 4.483, 19.09], [2.317, 5.271, 16.639], [1.254, 0.21, 18.958], [10.385, 6.066, 17.42], [2.947, 2.704, 15.936], [3.525, 4.831, 19.047], [1.513, 6.123, 20.932], [6.754, 2.523, 21.093], [3.094, 4.245, 15.762], [0.146, 9.649, 20.03], [4.907, 6.036, 17.287]]}, "run_times": ["melt and quench of 2 cells with the learned potential PET-MAD, 64 runs (177 atoms): 2,160 to 5,797 s each on 4 vCPUs (AMD EPYC, Intel Xeon).", "r²SCAN relaxation, 128 runs (177 atoms): 133 to 955 s each on 16 vCPUs (AMD EPYC, Intel Xeon).", "HSE06 single point, 4 runs (177 atoms): 702 to 1,275 s each on 16 vCPUs (AMD EPYC, Intel Xeon)."]}